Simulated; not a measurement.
{"formula": "SrCaF4", "space_group": "P4/mmm", "property": "phonon spectrum", "method": {"name": "harmonic phonons by finite displacements in r²SCAN", "program": "The DFT code for the forces and phonopy 4.13 for the interpolation, with our own scripts for the force constants and sums", "known_error": "In our tests of r²SCAN on insulators without moments, the highest optical frequency at Γ, without any longitudinal shift, was typically 1.3% from the measured one (91 crystals) and the entropy at 298 K 1.2% (62), with nine in ten within about 6 and 4%, but one soft polar mode was 30% too low."}, "notes": ["The force constants are from frozen waves at 15 distinct wavevectors, on a superlattice that is at least 19 Å across.", "The LO–TO splitting is from Born charges and ε∞ found by perturbation theory with r²SCAN.", "The optical frequencies at Γ are without the shift of the longitudinal modes.", "The sums over the modes are given whether or not the crystal survives to each temperature, and leave out anharmonicity and thermal expansion.", "An instability between the calculated wavevectors could be missed, as could a weak one to a uniform strain.", "The Debye temperature is that of a Debye spectrum with the same mean frequency, and can lie far from the usual one, which rests on the sound waves.", "The dispersion's lines are in the reciprocal axes of the conventional cell, and run from Γ up to the wave that doubles the primitive cell. A point with * is interpolated, which is least sure for the lowest branches, and can make a real mode imaginary. At ζ = 0 the longitudinal modes have their shift for that direction.", "The remaining notes are on the crystal's structure and ground state.", "The gap of a halide in r²SCAN is typically 25 to 35% too narrow, by our tests."], "structure": {"cell": {"a": 3.964, "c": 5.647}, "sites": [["Sr", "1a", 0, 0, 0], ["Ca", "1d", 0.5, 0.5, 0.5], ["F", "4i", 0, 0.5, 0.2626]], "relaxed_in": "r²SCAN", "starting_structure": "a calculated one from the Open Quantum Materials Database"}, "values": {"has_imaginary_modes": false, "highest_frequency_cm-1": 433, "optical_frequencies_at_gamma_cm-1": [153, 157, 157, 179, 179, 229, 229, 231, 276, 308, 308, 310, 314, 314, 378], "highest_longitudinal_frequency_at_gamma_cm-1": 433, "frequencies_at_zone_boundary_cm-1": {"Z": [71, 71, 107, 107, 157, 191, 207, 207, 222, 222, 225, 274, 307, 307, 316, 316, 403, 421], "R": [98, 108, 116, 137, 214, 238, 240, 241, 242, 256, 271, 277, 283, 289, 292, 328, 329, 335], "M": [98, 131, 145, 150, 150, 185, 187, 190, 190, 219, 267, 267, 294, 316, 316, 324, 361, 384], "X": [103, 113, 141, 155, 176, 208, 224, 227, 229, 243, 250, 272, 275, 289, 302, 328, 353, 382], "A": [113, 135, 139, 174, 174, 191, 201, 205, 240, 240, 243, 243, 289, 289, 310, 342, 346, 366]}, "dispersion_cm-1": {"(ζ, 0, 0)": {"ζ = 0": [0, 0, 0, 154, 157, 157, 179, 179, 229, 231, 276, 308, 309, 309, 310, 314, 378, 428], "ζ = 1/8*": [30, 37, 60, 156, 156, 170, 185, 185, 228, 231, 269, 305, 305, 307, 311, 312, 374, 423], "ζ = 1/4": [63, 69, 115, 151, 162, 198, 199, 200, 221, 236, 255, 296, 296, 304, 304, 316, 365, 411], "ζ = 3/8*": [93, 95, 145, 158, 163, 211, 218, 219, 221, 243, 245, 282, 283, 294, 302, 323, 355, 394], "ζ = 1/2": [103, 113, 141, 155, 176, 208, 224, 227, 229, 243, 250, 272, 275, 289, 302, 328, 353, 382]}, "(ζ, ζ, 0)": {"ζ = 0": [0, 0, 0, 154, 157, 157, 179, 179, 229, 231, 276, 308, 309, 309, 310, 314, 378, 428], "ζ = 1/8*": [43, 45, 88, 159, 163, 173, 174, 204, 225, 226, 263, 293, 303, 311, 312, 315, 371, 422], "ζ = 1/4": [86, 87, 146, 155, 174, 191, 196, 208, 225, 236, 253, 254, 271, 313, 313, 326, 359, 409], "ζ = 3/8*": [121, 125, 125, 152, 172, 183, 185, 206, 213, 234, 243, 255, 285, 315, 319, 321, 362, 391], "ζ = 1/2": [98, 131, 145, 150, 150, 185, 187, 190, 190, 219, 267, 267, 294, 316, 316, 324, 361, 384]}, "(0, 0, ζ)": {"ζ = 0": [0, 0, 0, 154, 157, 157, 179, 179, 229, 229, 263, 309, 309, 310, 314, 314, 378, 433], "ζ = 1/8*": [21, 21, 46, 149, 149, 163, 186, 186, 228, 228, 256, 307, 309, 309, 314, 314, 381, 432], "ζ = 1/4*": [42, 42, 91, 133, 133, 186, 196, 196, 226, 226, 238, 297, 309, 309, 314, 314, 390, 428], "ζ = 3/8*": [61, 61, 117, 117, 131, 204, 204, 211, 212, 223, 223, 283, 308, 308, 316, 316, 398, 424], "ζ = 1/2": [71, 71, 107, 107, 157, 191, 207, 207, 222, 222, 225, 274, 307, 307, 316, 316, 403, 421]}}, "density_of_states": {"bin_width_cm-1": 25, "percent_of_modes": [0, 0, 1, 3, 7, 8, 6, 8, 12, 13, 8, 10, 13, 3, 5, 3, 1, 0]}, "mean_frequency_cm-1": 235, "mean_frequency_by_element_cm-1": {"Sr": 157, "Ca": 213, "F": 260}, "debye_temperature_of_the_mean_frequency_K": 450, "widest_gap_cm-1": 0, "zero_point_energy_meV_per_atom": 43.7, "vibrational_free_energy_meV_per_atom": {"50 K": 43, "100 K": 42, "200 K": 30, "298 K": 8, "600 K": -99, "1000 K": -299}, "vibrational_entropy_J_per_K_mol_atoms": {"50 K": 1.2, "100 K": 6.0, "200 K": 16.8, "298 K": 25.2, "600 K": 41.6, "1000 K": 54.1}, "isochoric_heat_capacity_J_per_K_mol_atoms": {"50 K": 3.3, "100 K": 11.1, "200 K": 19.5, "298 K": 22.2, "600 K": 24.2, "1000 K": 24.7}, "isochoric_specific_heat_at_298_K_J_per_g_K": 0.654, "mean_on_site_force_constant_N_per_m": {"Sr": 154, "Ca": 119, "F": 82}, "rms_displacement_along_one_axis_at_298_K_Å": {"Sr": 0.079, "Ca": 0.084, "F": 0.099}, "rms_displacement_along_one_axis_at_0_K_Å": {"Sr": 0.039, "Ca": 0.048, "F": 0.062}, "rms_displacement_by_axis_at_298_K_Å": {"Sr": {"c": 0.079, "perpendicular to c": 0.079}, "Ca": {"c": 0.083, "perpendicular to c": 0.084}, "F": {"c": 0.097, "perpendicular to c": 0.1}}}, "measured": ["Measured on Ca0.5Sr0.5F2 (alloy, Fm-3m): Debye temperature 346 K (diffraction, X-ray Debye-Waller factor)."], "ground_state": {"method": "r²SCAN", "program": "dft", "energy_above_hull_meV_per_atom": 16, "magnetic_order": "none"}, "notes_on_the_results": {"notes": ["The zone's boundary is listed only where a wave doubles the cell. The softest mode there has 67% of its kinetic energy on Sr and 33% on F, and moves the atoms mostly perpendicular to c. Sr moves furthest.", "The spectrum has no gap wider than 6 cm⁻¹."]}, "run_times": {"this_property": ["r²SCAN single point, 38 runs: from 6 s (6 atoms, 128 k-points) to 26 s (24 atoms, 32 k-points) on 4 vCPUs (AMD EPYC), summing to 11 min.", "r²SCAN single point, 19 runs (48 atoms, 16 k-points): 12 to 38 s each on 16 vCPUs, summing to 5.8 min.", "r²SCAN DFPT permittivity and Born charges with their ground state (6 atoms, 96 k-points, further k-points of its own for the field's response): 9 s on 4 vCPUs (AMD EPYC).", "phonopy, phonon spectrum and thermal properties from given force constants (6 atoms): 2 s on 4 vCPUs (AMD EPYC).", "phonopy, phonon density of states from given force constants (6 atoms): 2 s on 4 vCPUs (AMD EPYC).", "phonopy, phonon dispersion from given force constants (6 atoms): 2 s on 4 vCPUs (AMD EPYC).", "Together these used 2.3 vCPU-hours."]}}